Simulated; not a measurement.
{"formula": "CaMg4Ag5", "space_group": "P4/mmm", "property": "optical response and colour of a metal", "method": {"name": "r²SCAN", "program": "dft", "known_error": "In our tests on 21 metals, its reflectance near 633 nm missed the measured one by 4 percentage points in the median, but by 19 to 28 in copper, TiN and AuAl₂, and in an earlier test by 38 in VN."}, "notes": ["The spectrum is that of independent particles, without local fields or spin–orbit coupling. The free electrons' damping isn't calculated, but taken as 0.1 eV. The transitions between bands are smeared by 0.1 eV, and their lifetimes, which would smooth peaks and dips, are left out.", "A reflectance is a flat surface's at normal incidence, and the colour is that of its mirror reflection in daylight. They and ε are means over polarisations. The film is free-standing and has that mean ε, and the sunlight is AM1.5G. The sphere is far smaller than the wavelength, and a value for a range is a mean over photon energy.", "r²SCAN puts the filled d bands of Ag too high, so any transitions from them begin too low, in a true metal by some tenths of an eV.", "The lowest plasmon is taken as the first energy at which ε₁ rises through zero with an ε₂ under 2, or under 5 if that zero is sharp. The strongest peak of energy loss can lie far higher. Over 8 eV ε₁ often grazes zero, so the plasmon can be many eV wide, and another zero could have counted. Its energy hasn't been tested against measurement."], "values": {"unscreened_plasma_energy_of_free_electrons_eV": 7.09, "least_unscreened_plasma_energy_over_polarisations_eV": 6.48, "polarisation_of_plasmon_and_onset": "across c", "lowest_plasmon_eV": 8.3, "interband_onset_eV": null, "reflectance_percent": {"450 nm": 79, "550 nm": 79, "633 nm": 76, "650 nm": 77}, "permittivity_at_633_nm": {"ε1": -17, "ε2": 13}, "interband_ε2": {"0.5 eV": 85, "0.75 eV": 40, "1 eV": 19, "1.25 eV": 13, "1.5 eV": 10, "2 eV": 12, "3 eV": 3.2, "5 eV": 2.7}, "plasmonic_quality_−ε1/ε2_at_633_nm": 1.3, "colour_CIELAB": {"L*": 91, "a*": -1, "b*": -1, "C*": 1}, "sunlight_absorbed_by_an_opaque_piece_percent": 17, "daylight_through_a_10_nm_film_percent": 31, "width_of_hyperbolic_range_eV": 0.0, "absorption_of_a_small_sphere_in_water_um2_per_um3": {"400 to 700 nm": 17, "700 to 1350 nm": 2.5}, "mean_interband_ε2_from_800_to_2500_nm": 28}, "structure": {"cell": {"a": 3.383, "c": 16.917}, "sites": [["Ca", "1a", 0, 0, 0], ["Mg", "2g", 0, 0, 0.2144], ["Mg", "2g", 0, 0, 0.4055], ["Ag", "1d", 0.5, 0.5, 0.5], ["Ag", "2h", 0.5, 0.5, 0.1243], ["Ag", "2h", 0.5, 0.5, 0.3106]], "relaxed_in": "r²SCAN", "starting_structure": "a calculated one from the Alexandria database"}, "ground_state": {"method": "r²SCAN", "program": "dft", "energy_above_hull_meV_per_atom": 24, "magnetic_order": "none"}, "notes_on_the_results": {"notes": ["The free electrons' plasma energy is 7.09 eV (7.4 across c and 6.5 along c). The plasmon is given for light polarised across c, where the crystal conducts best. With the transitions between bands, the lowest plasmon lies at 8.30 eV, where that polarisation's ε₁ rises through zero and ε₂, with the free electrons' part, is 1.3.", "Up to 8 eV, the mean ε₂ of the transitions between bands has a local peak of 3.6 at 3.9 eV. For light polarised across c, the ε₂ of the transitions between bands is already over 1 at 0.3 eV, the lowest energy that is looked at, so no onset is given. A clear window, in which it stays under 1 just above the plasmon, is looked for only where the plasmon lies under 5 eV.", "At 633 nm, depending on the polarisation, it reflects 78% across c and 73% along c, a contrast of 4 points by the unrounded values.", "Between 0.5 and 5 eV, a small sphere of it in water absorbs with its most prominent peak at 4.36 eV, where its cross-section for each volume is 153 μm² per μm³ and ε is −2.8 + 2.8i for the polarisation that absorbs most. The sphere's plasmon needs ε₁ near −3.5 and a small ε₂."]}, "run_times": {"this_property": ["r²SCAN single point with independent-particle optics (10 atoms, 324 k-points, 162-point k-mesh for the optics, 137 bands, k·p interpolation between the k-points): 86 s on 4 vCPUs (AMD EPYC)."]}}